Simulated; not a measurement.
{"formula": "YCrO4", "space_group": "P2_1/c", "property": "a calculation that gave no result", "of": {"calculation": "magnetocrystalline anisotropy", "settings": {"functional": "r2SCAN", "self-consistent": false}}, "method": {"name": "magnetocrystalline anisotropy, for the crystal as relaxed in r²SCAN+U (U = 1 eV on Cr)", "program": "dft"}, "notes": ["The remaining notes are on the crystal's structure and ground state.", "r²SCAN+U can choose the wrong magnetic order, or give one to a crystal that really has none."], "structure": {"cell": {"a": 6.537, "b": 6.941, "c": 7.992, "beta": 125.89}, "sites": [["Y", "4e", 0.1909, 0.1484, 0.2778], ["Cr", "4e", 0.3117, 0.6616, 0.1992], ["O", "4e", 0.1153, 0.6489, 0.6], ["O", "4e", 0.1622, 0.0071, 0.748], ["O", "4e", 0.356, 0.6068, 0.0163], ["O", "4e", 0.3804, 0.2071, 0.1071]], "relaxed_in": "r²SCAN+U (U = 1 eV on Cr)", "starting_structure": "a guess, made by putting other elements into another crystal's structure, and relaxing or resizing it with learned potentials"}, "ground_state": {"method": "r²SCAN+U", "program": "dft", "energy_above_hull_meV_per_atom": 59, "magnetic_order": "ferromagnetic"}, "notes_on_the_results": {"notes": ["The anisotropy is not settled, since the spins' response to spin–orbit coupling comes out unstable. An unstable response may be the method's fault, or the calculated collinear order may be no minimum.", "The remaining notes are on the crystal's structure and ground state.", "The crystal lies 59 meV per atom above another structure of this formula, a measured one (COD 1008143) in space group I4_1/amd.", "In our tests on oxides of tetravalent or pentavalent Cr, so narrow a gap in r²SCAN with a U was typically a quarter of HSE06's. So it may be several times too narrow, though the only one that we could set against measurement was too wide."]}, "run_times": {"this_calculation": ["r²SCAN single point with force-theorem magnetic anisotropy, stopped by an error, 3 runs (24 atoms, 48 k-points, spin-polarised): 58 s to 1.8 min each on 16 vCPUs, summing to 4.2 min."]}}